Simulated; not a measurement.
{"formula": "Sc2MnFeGe2", "space_group": "Ibam", "property": "magnetic moments under pressure", "method": {"name": "r²SCAN, from cells of slightly less and more volume with the shape and atoms relaxed, at 0 K", "program": "dft", "known_error": "In our tests of r²SCAN on three strongly magnetic metals, the net moment's fall with pressure was within 12% of the measured one in two of them, but three times too small in YFe₂, and in 29 crystals whose d ln m/d ln V was 1 or more, another meta-GGA found no magnetic order in half, and typically differed by a factor of two in the rest."}, "notes": ["The remaining notes are on the crystal's structure and ground state.", "r²SCAN puts the magnetic metals Cr, Fe and Co too low in energy beside many of their compounds, so one that has been made can seem unstable, most of all where that element is among its competing phases.", "r²SCAN can give a metal moments that are too large, or that the real one lacks, and can choose the wrong order."], "values": {"log_moment_slope_with_log_volume": 0.68, "hydrostatic_bulk_modulus_GPa": 96.0}, "structure": {"cell": {"a": 5.42, "b": 13.832, "c": 5.453}, "sites": [["Sc", "8j", 0.2463, 0.3317, 0], ["Mn", "4a", 0, 0, 0.25], ["Fe", "4b", 0.5, 0, 0.25], ["Ge", "8j", 0.2486, 0.6264, 0]], "relaxed_in": "r²SCAN", "starting_structure": "a calculated one from the Alexandria database"}, "ground_state": {"method": "r²SCAN", "program": "dft", "energy_above_hull_meV_per_atom": 13, "magnetic_order": "antiferromagnetic"}, "notes_on_the_results": {"notes": ["With 2% less and more volume (steps of 0.02 in ln V), and the shape and atoms relaxed, in the same magnetic order, the pressure changes by +1.99 and −1.85 GPa, which is a bulk modulus of 96.0 GPa. Each 1% of volume changes a by 0.34%, b by 0.31% and c by 0.35%.", "The integral of the spin density's size, which is 1.21 μB per atom, changes by −1.43% when squeezed and by +1.29% when stretched, so d ln m/d ln V is 0.68."]}, "run_times": {"this_property": ["r²SCAN relaxation in a fixed cell, 6 runs (24 atoms, 240 k-points, spin-polarised): from 40 s (1 step) to 2.2 min (3 steps) on 16 vCPUs, summing to 8.3 min."]}}